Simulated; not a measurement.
{"formula": "RbYF4", "space_group": "Cmcm", "property": "band gap", "method": {"name": "HSE06, without phonons or spin–orbit coupling, but for the values that name the coupling", "program": "dft"}, "caution": "The crystal's structure or ground state is in some doubt; see the notes after the results.", "values": {"band_gap_eV": 8.32, "gap_type": "direct", "valence_top_at": "Γ", "conduction_bottom_at": "Γ", "least_direct_gap_eV": 8.32, "band_gap_with_spin_orbit_eV": 8.32}, "structure": {"cell": {"a": 4.382, "b": 13.219, "c": 8.424}, "sites": [["Rb", "4c", 0, 0.2694, 0.25], ["Y", "4a", 0, 0, 0], ["F", "4b", 0, 0.5, 0], ["F", "4c", 0, 0.0468, 0.25], ["F", "8f", 0, 0.1563, 0.5615]], "relaxed_in": "r²SCAN", "starting_structure": "a calculated one, made by putting other elements into a structure from the Materials Project or the Crystallography Open Database and relaxing it with the learned potential PET-OMat"}, "ground_state": {"method": "r²SCAN", "program": "dft", "energy_above_hull_meV_per_atom": 71, "band_gap_eV": 7.03, "magnetic_order": "none"}, "notes_on_the_results": {"notes": ["Spin–orbit coupling doesn't change the gap in r²SCAN on this structure, and so is taken not to change HSE06's.", "The remaining notes are on the crystal's structure and ground state.", "Another structure of this formula, one built by analogy with a form of RbNdF₄, in space group Pnma, lies 56 meV per atom below the crystal."], "on_the_method": {"known_error": "In our tests on 19 halides to which it gave over 6 eV, HSE06 was 2 eV narrower than the measured gap on average."}}, "run_times": {"this_property": ["HSE06 single point with band energies (12 atoms, 36 k-points, bands at 4 k-points): 22 s on 16 vCPUs (Intel Xeon).", "r²SCAN+SOC single point with band energies (12 atoms, 48 k-points, with a search for the band edges over many further k-points): 14 s on 16 vCPUs (Intel Xeon).", "Together these used 9.6 vCPU-minutes.", "Of these, the runs added for a study of the band edges with spin–orbit coupling (methods run: r²SCAN+SOC) used 3.7 vCPU-minutes.", "A calculation may also rest on runs that weren't added for it."]}}